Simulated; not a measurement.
{"formula": "Ba4ZnIn", "space_group": "P4/mmm", "property": "phonon-limited electrical resistivity", "method": {"name": "An attempt at harmonic phonons and their coupling to the electrons by linear response in r²SCAN, without spin–orbit coupling, and then at the Boltzmann equation, whose result our own script scales to the converged plasma energy", "program": "dft", "known_error": "In our tests it gave 0.35 to 1.6 times the measured resistivities of 37 compounds, and typically 0.85 times."}, "notes": ["The second relaxation and the linear response have no dispersion forces."], "caution": "Some of these results are doubtful; see the notes after them.", "values": {"resistivity_300K_microohm_cm": null}, "structure": {"cell": {"a": 4.175, "c": 15.445}, "sites": [["Ba", "2g", 0, 0, 0.3675], ["Ba", "2h", 0.5, 0.5, 0.122], ["Zn", "1a", 0, 0, 0], ["In", "1d", 0.5, 0.5, 0.5]], "relaxed_in": "r²SCAN+rVV10", "starting_structure": "a calculated one from the Alexandria database"}, "ground_state": {"method": "r²SCAN+rVV10", "program": "dft", "energy_above_hull_meV_per_atom": 25, "magnetic_order": "ferromagnetic", "kind_of_order_is_decided_in_this_method": false}, "notes_on_the_results": {"notes": ["No value is given. The ground state has moments, which a run in PBEsol didn't keep, and this calculation is of the crystal without them.", "The run's numbers follow all the same. They may be far off.", "The DFT code relaxed the crystal again in r²SCAN, where its volume is 2.9% larger. Linear response gave its harmonic phonons and their coupling to the electrons, on a mesh that stands for a supercell 13 Å wide. The electrons' smearing of 0.4 eV, with which the phonons were calculated, can hide a weak charge-density wave. For the sums over the Fermi surface, the phonons and their coupling were interpolated onto a much denser mesh.", "By the Boltzmann equation, phonons give a perfect crystal 50.8 μΩ cm at 300 K, as the inverse of its mean conductivity. It is 41.4 in the plane of a and b, and 93.2 along c.", "Carriers, in r²SCAN: a plasma energy of 2.89 eV, 0.71 states per eV per atom at the Fermi level, and a root mean square speed of 0.46 × 10⁶ m/s. The plasma energy is a root mean square over directions. It is 3.20 in the plane of a and b, and 2.11 along c.", "Scattering: λ = 0.33, and λ_tr = 0.40 with each collision counted by how much it turns the current. Half of λ_tr comes from phonons under 6.4 meV. The lifetime, by Drude's formula, is 11.6 fs.", "In μΩ cm, the resistivity is 1207 λ_tr over the square of the plasma energy in eV, times 0.99 for how fully 300 K excites the phonons, and times 0.88 for the rest: the current favours the states that scatter least, and the bands change within kT of the Fermi level. With only the temperature and the phonons' excitation changed, as in Ziman's formula, it rises by 0.338% per K at 300 K, and falls to 11.8 μΩ cm at 77 K, where that formula errs high. Half of the resistivity at 77 K comes from phonons under 5.9 meV.", "The mean free path, weighted by the current, is 6.01 nm. A square wire 8 nm wide along a, the best of three directions at right angles, would have 59.4 μΩ cm, if its walls scatter every electron diffusely. Wires in other directions may differ: in our two tests on cubic metals, they gave up to 7% more in NiAl, and about twice as much in ReO₃.", "By Drude's formula, the resistivity is scaled from the plasma energy on the Fermi surface's mesh to the converged one. The mean free path isn't scaled, and its change with the mesh isn't given. With an eighth of the points on the mesh for the Fermi surface, the resistivity comes out 2% higher, and changes by up to 6% along single directions, and the wire's differs by under 1%. That is usually mostly the coarser mesh's own error, and no error bar. The full mesh's density of states is within 3% of the converged one. The phonons' own mesh wasn't refined. The phonons were calculated directly at none of the wavevectors that would double the primitive cell, so an instability there could be missed.", "The remaining notes are on the crystal's structure and ground state.", "The magnetic order is undecided, since the lowest states are too close to rank with confidence. DFT often gives a metal weak moments that the real one lacks, so this one's may not be real."]}, "run_times": {"this_property": ["r²SCAN single point (6 atoms, 32 k-points): 9 s on 4 vCPUs (Intel Xeon).", "r²SCAN relaxation (6 atoms, 243 k-points, 5 steps): 29 s on 4 vCPUs (Intel Xeon).", "r²SCAN relaxation (6 atoms, 324 k-points, 4 steps): 10 s on 16 vCPUs (Intel Xeon).", "r²SCAN DFPT electron–phonon coupling with its ground state, Boltzmann resistivity and Eliashberg equations (6 atoms, 243 k-points, 9-point q-mesh, 4,608-point fine k- and q-mesh): 12 min on 60 vCPUs (Intel Xeon).", "Together these used 12 vCPU-hours."]}}